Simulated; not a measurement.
{"film": "amorphous TeO₂", "guest": "Mn", "method": "Plane-wave PAW DFT in our DFT code, at Γ, in fixed periodic cells with one added atom of the guest. Many starts were proposed by a learned potential, and r²SCAN found every structure here, with a cutoff of 330 eV, coarse grids and a held total spin. Energies are single points at those structures, with a free spin and the program's search for lower electronic states, in r²SCAN, r²SCAN+rVV10 and PBEsol at 570 eV, and in HSE06 and DD-PBE0 at 510 eV. (The cutoffs are smooth, and the program's warnings quote their upper ends, 10% higher.) Another method may prefer another site, spin or path than r²SCAN's. DD-PBE0 is PBE0 with 1/ε∞ of exact exchange, here 0.22. A full shell with a wide gap was tested for a magnetic state only in r²SCAN. There is no spin–orbit coupling, and no thermal or zero-point term. A cell's highest filled and lowest empty Kohn–Sham levels are given where they lie at the guest, shifted for its images, which can put them outside the gap.", "cells": "The film is modelled by 6 periodic cells, with no surface, which were chosen from 8 for a low energy and a wide gap. First the learned potential PET-MAD-S 1.6 quenched them from the melt at a median rate of about 50 K/ps, with springs to keep hot anions from pairing. r²SCAN, in an earlier build of our DFT code, then aged each by keeping whichever of over 100 local disturbances lowered it, and r²SCAN+rVV10 relaxed it to zero stress. This record uses 2 of them.", "check_against_measurements": "We found no measured energy of solution or charge level to check these against. Ten ions' bonds in silica, two silicate glasses and As₂Se₃ were a mean of 3.7% from those in X-ray absorption, and mostly too long, which missed our mark of 3%. The measured ions have compensating charges nearby, which these lack, and six are in a glass of another composition.", "known_errors": "Cells scatter by a median 0.14 eV, and in 10 trials another seed's first search moved the stablest energy by a mean of 0.15 eV (each about 6% of a typical one), and at worst by 0.65 eV. In cells four times as large, 9 energies at charge +1 moved by a mean of 0.02 eV (about 1%), 16 at +2 by 0.10 eV (2%), and 10 at higher charges by 0.25 eV (5%), and at worst by 0.53 eV. About a tenth of charged sites have a potential that is centred away from the guest, and can be further off. VASP's r²SCAN, at the same structures, differed from 21 energies of solution by a mean of 0.04 eV (1.5%). A search twice as hard found a site over 0.1 eV lower for 16 of 81 charges, and ended that much higher for 3. Real films have rarer and deeper sites, and other defects, than a few small cells do, and their density may differ.", "film_alone": {"atoms_in_a_cell": {"O": 68, "Te": 34}, "density_g_per_cm3": 5.61, "r²SCAN_permittivity_at_Γ_as_a_median_of_three_cells": {"static": 24.56, "optical": 4.49}, "gap_at_Γ_eV": {"r²SCAN": 3.12, "r²SCAN+rVV10": 3.09, "PBEsol": 2.74, "HSE06": 3.91, "DD-PBE0": 4.42}}, "definitions": "An energy of solution is that of moving one atom from its own crystal (Mn started in its antiferromagnetic tetragonal (γ) form, which in r²SCAN and r²SCAN+rVV10 slides to bcc, relaxed in each semilocal method on a dense mesh), or from the vacuum, to the lowest site found in a cell. Any electrons go to or from the middle of that method's gap. A real contact sets another Fermi level, and each eV higher adds the charge × 1 eV, so a negative energy needn't mean that the metal dissolves. A charge is the whole cell's, and needn't be the guest's oxidation state. Its images are corrected by Kumagai and Oba's scheme. Charges from 0 to +4 were tried. A learned potential relaxed over 100 starts in a cell, in its voids and its bonds, and at each charge r²SCAN relaxed the lowest few and some others. In cell 1 r²SCAN also started from low sites found there for Ru and Al. In cell 2 r²SCAN also started from low sites found there for Mo and Ni. The guest replaces no atom, so a slow reaction with the film could end lower. A charge has values only if r²SCAN leaves no loose electron, hole or spin in the film in at least half of the cells, though the film's own bonds may take up or give a pair of electrons. A level under 0 or over the gap lies in a band. Two of the film's atoms count as bonded up to 0.33 Å over their covalent radii's sum, unless both are Si, Ge, B or P and they share two or more N, O or C neighbours. A bond is listed as broken or made only if their distance also changes by over 0.5 Å, and a metal's contacts with metals, Si or Ge aren't listed.", "stablest_charge_at_mid-gap": {"r²SCAN": "+3", "r²SCAN+rVV10": "+3", "PBEsol": "+3", "HSE06": "+2", "DD-PBE0": "+2"}, "its_mean_energy_of_solution_eV": {"from_its_crystal": {"r²SCAN+rVV10": -2.24}, "from_the_free_atom": {"r²SCAN": -5.31, "r²SCAN+rVV10": -5.69, "PBEsol": -6.02, "HSE06": -4.91, "DD-PBE0": -4.89}}, "references'_moments_μB": {"the_free_atom": 5.0, "an_atom_of_its_crystal": {"r²SCAN": 3.7, "r²SCAN+rVV10": 3.7, "PBEsol": 0.9}}, "mean_charge_levels_over_the_valence_edge_eV": {"r²SCAN": {"+4/+3": 0.93, "+3/+2": 1.69, "+2/0": 1.76}, "r²SCAN+rVV10": {"+4/+3": 0.93, "+3/+2": 1.71, "+2/0": 1.73}, "PBEsol": {"+4/+3": 1.05, "+3/+1": 1.7, "+1/0": 1.72}, "HSE06": {"+4/+3": 0.85, "+3/+2": 1.83, "+2/0": 2.32}, "DD-PBE0": {"+4/+3": 1.18, "+3/+2": 2.13, "+2/0": 2.57}}, "methods_agree_on": {"the_stablest_charge": false, "the_sign_from_its_crystal": true, "the_sign_from_the_free_atom": true}, "by_charge": {"0": {"mean_from_its_crystal_eV": {"r²SCAN+rVV10": -1.7, "PBEsol": -0.47}, "mean_from_the_free_atom_eV": {"r²SCAN": -4.78, "r²SCAN+rVV10": -5.16, "PBEsol": -5.02, "HSE06": -4.17, "DD-PBE0": -4.17}, "r²SCAN_lowest_sites": {"cell 1": {"the_same_in_VASP_6.6.1_eV": -1.61, "film's_bonds_changed": {"broken": {"Te–O": 23}, "made": {"Te–O": 29}}, "neighbours_Å": "O 1.98, O 1.99, O 2.01, O 2.05", "guest's_Bader_charge_e": 1.48, "cell's_moment_μB": 5.0, "guest's_Hirshfeld_moment_μB": 4.41, "highest_filled_level": {"over_the_film's_valence_edge_eV": 1.08, "share_on_the_guest": 0.61}}, "cell 2": {"film's_bonds_changed": {"broken": {"Te–O": 3}, "made": {"Te–O": 1}}, "neighbours_Å": "O 2.06, O 2.10, O 2.15, O 2.15, O 2.27, Te 3.32", "guest's_Bader_charge_e": 1.5, "cell's_moment_μB": 5.0, "guest's_Hirshfeld_moment_μB": 4.51, "highest_filled_level": {"over_the_film's_valence_edge_eV": 1.07, "share_on_the_guest": 0.2}}}}, "+1": {"mean_from_its_crystal_eV": {"r²SCAN+rVV10": -1.71, "PBEsol": -0.81}, "mean_from_the_free_atom_eV": {"r²SCAN": -4.78, "r²SCAN+rVV10": -5.17, "PBEsol": -5.37, "HSE06": -3.91, "DD-PBE0": -3.98}, "r²SCAN_lowest_sites": {"cell 1": {"the_same_in_VASP_6.6.1_eV": -1.78, "charge_correction_in_that_eV": 0.05, "film's_bonds_changed": {"broken": {"Te–O": 25}, "made": {"Te–O": 25}}, "guest's_Bader_charge_e": 1.59, "cell's_moment_μB": 4.0, "guest's_Hirshfeld_moment_μB": 3.77, "highest_filled_level": {"over_the_film's_valence_edge_eV": 0.74, "share_on_the_guest": 0.34}, "lowest_empty_level": {"over_the_film's_valence_edge_eV": 2.66, "share_on_the_guest": 0.38}}}}, "+3": {"mean_from_its_crystal_eV": {"r²SCAN+rVV10": -2.24}, "mean_from_the_free_atom_eV": {"r²SCAN": -5.31, "r²SCAN+rVV10": -5.69, "PBEsol": -6.02, "HSE06": -4.79, "DD-PBE0": -4.81}, "r²SCAN_lowest_sites": {"cell 1": {"the_same_in_VASP_6.6.1_eV": -2.24, "charge_correction_in_that_eV": 0.31, "film's_bonds_changed": {"broken": {"Te–O": 26}, "made": {"Te–O": 25}}, "guest's_Bader_charge_e": 1.78, "cell's_moment_μB": 4.0, "guest's_Hirshfeld_moment_μB": 3.56, "highest_filled_level": {"over_the_film's_valence_edge_eV": 0.56, "share_on_the_guest": 0.53}, "lowest_empty_level": {"over_the_film's_valence_edge_eV": 2.28, "share_on_the_guest": 0.47}}, "cell 2": {"charge_correction_in_that_eV": 0.46, "film's_bonds_changed": {"broken": {"Te–O": 5}, "made": {"Te–O": 2}}, "guest's_Bader_charge_e": 1.79, "cell's_moment_μB": 4.0, "guest's_Hirshfeld_moment_μB": 3.56, "highest_filled_level": {"over_the_film's_valence_edge_eV": 0.08, "share_on_the_guest": 0.53}, "lowest_empty_level": {"over_the_film's_valence_edge_eV": 2.26, "share_on_the_guest": 0.46}}}}, "+4": {"mean_from_its_crystal_eV": {"r²SCAN": -1.46, "r²SCAN+rVV10": -1.62, "PBEsol": -1.15}, "mean_from_the_free_atom_eV": {"r²SCAN": -4.68, "r²SCAN+rVV10": -5.08, "PBEsol": -5.7, "HSE06": -3.69, "DD-PBE0": -3.79}, "r²SCAN_lowest_sites": {"cell 1": {"the_same_in_VASP_6.6.1_eV": -1.43, "charge_correction_in_that_eV": 0.78, "film's_bonds_changed": {"broken": {"Te–O": 27}, "made": {"Te–O": 24}}, "guest's_Bader_charge_e": 2.01, "cell's_moment_μB": 3.0, "guest's_Hirshfeld_moment_μB": 2.74, "lowest_empty_level": {"over_the_film's_valence_edge_eV": 1.7, "share_on_the_guest": 0.48}}, "cell 2": {"charge_correction_in_that_eV": 0.85, "film's_bonds_changed": {"broken": {"Te–O": 4}, "made": {"Te–O": 1}}, "guest's_Bader_charge_e": 2.0, "cell's_moment_μB": 3.0, "guest's_Hirshfeld_moment_μB": 2.7, "lowest_empty_level": {"over_the_film's_valence_edge_eV": 1.81, "share_on_the_guest": 0.5}}}}}, "run_times": ["relaxations with a learned potential, and not DFT, 20 runs (103 atoms): 3 to 19 s each on one shared H100.", "relaxations at each charge, in r²SCAN at the searches' cutoff, in our DFT code, 2 runs (103 atoms): 342 to 376 s each on one H100.", "relaxations at each charge, in r²SCAN at the searches' cutoff, in our DFT code, 10 runs (103 atoms): 846 to 4,947 s each on 4 vCPUs (AMD EPYC 9755).", "relaxations of the film with the guest taken out, in r²SCAN at the searches' cutoff, in our DFT code, 7 runs (102 atoms): 353 to 1,450 s each on 4 vCPUs (AMD EPYC 9755).", "single points in r²SCAN, with the search for lower states, in our DFT code, 7 runs (102 atoms): 62 to 531 s each on 8 vCPUs (AMD EPYC 9755).", "single points in r²SCAN, then r²SCAN+rVV10, then PBEsol, with the search for lower states, in our DFT code, 12 runs (102 to 103 atoms): 82 to 549 s each on 8 vCPUs (AMD EPYC, AMD EPYC 9755, AMD EPYC 9845).", "single points in HSE06, then DD-PBE0, with the search for lower states, in our DFT code, 2 runs (102 atoms): 13 to 18 s each on one H200.", "single points in HSE06, then DD-PBE0, with the search for lower states, in our DFT code, 10 runs (103 atoms): 28 to 45 s each on one H100.", "the free atom in r²SCAN, in our DFT code (1 atoms): 28 s on 8 vCPUs (AMD EPYC).", "the free atom in r²SCAN+rVV10, in our DFT code (1 atoms): 37 s on 8 vCPUs (AMD EPYC).", "the free atom in PBEsol, in our DFT code (1 atoms): 21 s on 8 vCPUs (AMD EPYC).", "the free atom in HSE06, in our DFT code (1 atoms): 31 s on 8 vCPUs (AMD EPYC).", "the free atom in DD-PBE0, in our DFT code (1 atoms): 65 s on 8 vCPUs (AMD EPYC 9755).", "the guest's own crystal, relaxed in r²SCAN, in our DFT code (2 atoms): 22 s on 8 vCPUs (AMD EPYC).", "the guest's own crystal, relaxed in r²SCAN+rVV10, in our DFT code (2 atoms): 30 s on 8 vCPUs (AMD EPYC).", "the guest's own crystal, relaxed in PBEsol, in our DFT code (2 atoms): 14 s on 8 vCPUs (AMD EPYC)."]}